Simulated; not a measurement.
{"formula": "Sr2Cu3O2Se2", "space_group": "I4/mmm", "property": "band gap", "method": {"name": "HSE06, without phonons or spin–orbit coupling", "program": "dft", "known_error": "In our tests on nine magnetic oxides of copper, HSE06's gap was always wider than the measured one, by 1.4 eV on average."}, "notes": ["Whether the gap is direct is judged in the zone of the magnetic cell, which is twice as large as the crystal's primitive cell and folds its bands."], "caution": "The crystal's structure or ground state is in some doubt; see the notes after the results.", "structure": {"cell": {"a": 3.968, "c": 19.05}, "sites": [["Sr", "4e", 0, 0, 0.4133], ["Cu", "2a", 0, 0, 0], ["Cu", "4d", 0, 0.5, 0.25], ["O", "4c", 0, 0.5, 0], ["Se", "4e", 0, 0, 0.1706]], "relaxed_in": "r²SCAN", "starting_structure": "a calculated one from the Alexandria database"}, "values": {"band_gap_eV": 0.88, "gap_type": "indirect", "least_direct_gap_eV": 1.43, "sizes_of_the_largest_moments_within_atomic_spheres_μB": {"Cu": 0.67}}, "measured": ["Measured: ordered moment 0.39 μB (for Cu, 1.7 K, powder neutron diffraction)."], "ground_state": {"method": "r²SCAN", "program": "dft", "energy_above_hull_meV_per_atom": 0, "band_gap_eV": 0.0, "magnetic_order": "antiferromagnetic"}, "notes_on_the_results": {"notes": ["The structure was relaxed as a metal's, since r²SCAN leaves it no gap.", "The remaining notes are on the crystal's structure and ground state.", "Only some starts reach its moments, and DFT often gives such a metal moments that the real one lacks, so this one's may not be real."]}, "run_times": {"this_property": ["HSE06 single point with band energies, 4 runs (18 atoms, 75 k-points, spin-polarised): from 2.4 min (bands at 11 k-points) to 2.8 min (bands at 21 k-points) on 16 vCPUs (AMD EPYC), summing to 10 min.", "HSE06 single point with band energies (18 atoms, 75 k-points, bands at 4 k-points, spin-polarised): 90 s on 32 vCPUs (AMD EPYC).", "PBEsol+U single point, 2 runs (18 atoms, 15 k-points, spin-polarised): 14 to 15 s each on 4 vCPUs (AMD EPYC).", "PBEsol+U search for the lowest filling of the orbitals (18 atoms, 15 k-points, spin-polarised, light settings): 72 s on 4 vCPUs (AMD EPYC).", "Together these used 3.6 vCPU-hours."]}}